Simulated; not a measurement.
{"formula": "MgZnSe2", "space_group": "P-4m2", "property": "a dopant's or impurity's charge states, levels and formation energy", "of": {"defect": "Cr on Mg's site"}, "series": ["Guests on Mg's site in MgZnSe2 (P-4m2)", "Cr on Mg's site in different crystals"], "results": {"r²SCAN+rVV10": {"method": {"name": "r²SCAN+rVV10 supercell at one k-point, searched from several starting structures in PBEsol, corrected for its size, and set against HSE06's band edges, with the energies of the states that are stable or nearly so from a larger supercell of 96 atoms", "program": "VASP 6.6.1 for the supercells and the alignment of the band edges, and our DFT code for the host's permittivities, gap in HSE06 and competing phases, with our own scripts for the search, the relaxations and the size correction", "known_error": "As it's run here, against 45 measured levels of 3d metals on a site (19 in Si or Ge), this method was 0.21 eV off on average, or 17% of the gap (101% at worst), and mostly too high, where guessing mid-gap is 24% off. Any that it didn't find in the gap (8) count as at its edge. That missed our pass mark, since it often mistook the change from one guest to another. As it's run here, 30 levels of 3d metals were 0.19 eV from measured ones on average, or 22% of their mean depth, and mostly too high. Any that it didn't find in the gap (1) count as at its edge. The tests of the method as it's run here weren't blind: the calculation, and our rules for which values count, were refined after results on those cases had been seen, though nothing was fitted to them. With earlier builds and no larger supercell, a blind test passed our mark on 28 levels of Ti to Cu, nearly all in tetrahedral semiconductors, whose depths were 0.18 eV from measured ones on average (21% of the mean depth), though both in gaps of over 3.5 eV were 0.8 eV too high. Formation energies were checked only for 8 interstitial 3d metals in Si, and were 0.43 eV (16%) from measured ones on average, and mostly too low.", "formation_energies": "They are VASP's, all shifted by under 0.01 eV, which is our DFT code's difference from it on single points at a charge of 0, each with its own elements. That is because VASP's PAW files here are lighter."}, "values": {"host_band_gap_in_HSE06_eV": 2.94, "stable_charges": [2, 1, 0, -1], "transition_levels": [{"charges": "+2/+1", "above_valence_band_eV": 0.29, "below_conduction_band_eV": 2.65}, {"charges": "+1/0", "above_valence_band_eV": 1.08, "below_conduction_band_eV": 1.86}, {"charges": "0/-1", "above_valence_band_eV": 2.42, "below_conduction_band_eV": 0.52}], "formation_energy_with_fermi_level_at_valence_band_top_eV": {"+2": -0.52, "+1": -0.23, "0": 0.85, "-1": 3.28}, "formation_energy_with_fermi_level_in_mid_gap_eV": 0.85, "growth_for_these_energies": {"favours_the_defect": "most", "chemical_potentials_from_elements_at_0_K_eV": {"Cr": 0.0, "Mg": -1.47}, "in_equilibrium_with": ["the phases into which the crystal would decompose, in its place", "elemental Cr", "solid ZnSe from the Materials Project", "solid ZnCr₂Se₄ from the Materials Project", "solid MgSe from the Materials Project"]}, "unpaired_electrons": {"+2": 2, "+1": 3, "0": 4, "-1": 5}, "capture_of_a_carrier": {"charge_before": 1, "captures": "electron", "zero_phonon_line_eV": 1.86, "relaxation_energy_eV": 0.35, "mean_phonon_energy_meV": 26, "huang_rhys_factor": 13.6, "classical_barrier_to_nonradiative_capture_eV": 1.65, "emission_peak_if_radiative_eV": 1.51, "emission_width_at_300_K_eV": 0.33}}, "bader_charges": {"method": "Bader's partition of r²SCAN+rVV10's density in our DFT code, on VASP's structures and spins, in units of e. They are usually much smaller than formal charges.", "by_the_cell's_charge": {"+2": {"guest": 1.29, "atom_that_it_replaces": 1.65, "nearest_neighbours": [{"element": "Se", "count": 4, "mean_charge": -0.93, "in_the_perfect_crystal": -1.25}]}, "+1": {"guest": 1.25, "atom_that_it_replaces": 1.65, "nearest_neighbours": [{"element": "Se", "count": 4, "mean_charge": -1.03, "in_the_perfect_crystal": -1.25}]}, "0": {"guest": 1.12, "atom_that_it_replaces": 1.65, "nearest_neighbours": [{"element": "Se", "count": 4, "mean_charge": -1.12, "in_the_perfect_crystal": -1.25}]}, "−1": {"guest": 0.8, "atom_that_it_replaces": 1.65, "nearest_neighbours": [{"element": "Se", "count": 4, "mean_charge": -1.16, "in_the_perfect_crystal": -1.25}]}}}, "second_code": {"method": "Our DFT code repeated the stable states in r²SCAN+rVV10 as single points on VASP's structures and spins, with its own PAW files and its own energies of the elements. It then searched each for a lower electronic state, with the spin free and the atoms held. The structures, the band edges, any change in a larger supercell and any hydrogen-like estimate are taken from the first calculation, so those aren't checked.", "levels_above_valence_band": {"(+2/+1)": {"VASP_eV": 0.29, "dft_eV": 0.31, "difference_as_percent_of_the_gap": 0.7}, "(+1/0)": {"VASP_eV": 1.08, "dft_eV": 1.1, "difference_as_percent_of_the_gap": 0.8}, "(0/−1)": {"VASP_eV": 2.42, "dft_eV": 2.47, "difference_as_percent_of_the_gap": 1.6}}, "formation_energy_from_the_elements_in_mid_gap": {"VASP_eV": 2.32, "dft_eV": 2.32, "difference_as_percent": 0.0}, "search_by_charge": {"+2": "It found no state more than 0.05 eV lower.", "+1": "It found no state more than 0.05 eV lower.", "0": "It found no state more than 0.05 eV lower.", "−1": "It found no state more than 0.05 eV lower."}}}, "HSE06": {"method": {"name": "HSE06 supercell at one k-point, with the atoms relaxed from where r²SCAN+rVV10 left them after a search in PBEsol, and corrected for its size, with r²SCAN+rVV10's changes of energy in a larger supercell of 96 atoms", "program": "Our DFT code, after the semilocal runs in VASP 6.6.1, with our own scripts for the search, the relaxations and the size correction", "known_error": "As it's run here, against 45 measured levels of 3d metals on a site (19 in Si or Ge), this method was 0.18 eV off on average, or 16% of the gap (101% at worst), where guessing mid-gap is 24% off. Any that it didn't find in the gap (7) count as at its edge. That missed our pass mark, since it often mistook the change from one guest to another. As it's run here, 30 levels of 3d metals were 0.18 eV from measured ones on average, or 21% of their mean depth. Any that it didn't find in the gap (5) count as at its edge. The tests of the method as it's run here weren't blind: the calculation, and our rules for which values count, were refined after results on those cases had been seen, though nothing was fitted to them."}, "values": {"host_band_gap_eV": 2.94, "stable_charges": [1, 0, -1], "transition_levels": [{"charges": "+1/0", "above_valence_band_eV": 0.76, "below_conduction_band_eV": 2.19}, {"charges": "0/-1", "above_valence_band_eV": 2.56, "below_conduction_band_eV": 0.38}], "capture_of_a_carrier": {"charge_before": 1, "captures": "electron", "zero_phonon_line_eV": 2.19, "relaxation_energy_eV": 0.44, "mean_phonon_energy_meV": 25, "huang_rhys_factor": 17.4, "classical_barrier_to_nonradiative_capture_eV": 1.73, "emission_peak_if_radiative_eV": 1.75, "emission_width_at_300_K_eV": 0.37}}}, "DD-RSH-CAM": {"method": {"name": "DD-RSH-CAM supercell at one k-point, with the atoms relaxed from where r²SCAN+rVV10 left them after a search in PBEsol, and corrected for its size, with r²SCAN+rVV10's changes of energy in a larger supercell of 96 atoms", "program": "Our DFT code, after the semilocal runs in VASP 6.6.1, with our own scripts for the search, the relaxations and the size correction", "known_error": "As it's run here, against 42 measured levels of 3d metals on a site (19 in Si or Ge), this method was 0.23 eV off on average, or 19% of the gap (89% at worst), where guessing mid-gap is 24% off. Any that it didn't find in the gap (7) count as at its edge. That missed our pass mark, since it often mistook the change from one guest to another. It gave no value for 3 more. As it's run here, 27 levels of 3d metals were 0.44 eV from measured ones on average, or 51% of their mean depth. We count that as a miss. Any that it didn't find in the gap (7) count as at its edge. It gave no value for 3 more, which may be the harder ones. The tests of the method as it's run here weren't blind: the calculation, and our rules for which values count, were refined after results on those cases had been seen, though nothing was fitted to them."}, "values": {"host_band_gap_eV": 3.75, "stable_charges": [1, 0, -1], "transition_levels": [{"charges": "+1/0", "above_valence_band_eV": 0.65, "below_conduction_band_eV": 3.1}, {"charges": "0/-1", "above_valence_band_eV": 3.34, "below_conduction_band_eV": 0.41}], "capture_of_a_carrier": {"charge_before": 1, "captures": "electron", "zero_phonon_line_eV": 3.1, "relaxation_energy_eV": 0.49, "mean_phonon_energy_meV": 26, "huang_rhys_factor": 18.9, "classical_barrier_to_nonradiative_capture_eV": 3.48, "emission_peak_if_radiative_eV": 2.61, "emission_width_at_300_K_eV": 0.39}}}}, "agreement": "The functionals r²SCAN+rVV10, HSE06 and DD-RSH-CAM agree that this defect can turn positive (a donor level) or negative (an acceptor level), but not on its charges: in r²SCAN+rVV10 it is stable at a charge of +2, +1, 0 and −1; in HSE06 and DD-RSH-CAM at +1, 0 and −1. A level counts here however deep it is, and needn't dope the crystal. Of the levels that can be compared, (+1/0) differs most: r²SCAN+rVV10, HSE06 and DD-RSH-CAM put it 37%, 26% and 17% of the way up their gaps, and differ by 20% of the gap. These results aren't independent: the hybrids start from r²SCAN+rVV10's structures and spins, or from each other's, and try no other charge, and r²SCAN+rVV10 takes HSE06's band edges.", "formation_energy_from_the_elements_in_mid_gap": {"about": "The guest comes from its element at 0 K, and any atom that it replaces returns to its own, so no compound limits their chemical potentials. The Fermi level is in the middle of HSE06's gap, and each method has its own lowest charge there. The elements have r²SCAN's structures and magnetic orders in each method, but for weak moments and moves worth under 0.05 eV, and any change that r²SCAN found in a larger supercell is added in each. Unless it's noted otherwise, the r²SCAN and rev-vdW-DF2 values are VASP's, shifted by our DFT code's difference from it on single points in r²SCAN. The HSE06 value comes from the same code and supercells as its levels, with no dispersion forces. The rev-vdW-DF2 value comes from single points in VASP on r²SCAN's structures and spins, at each charge within 0.5 eV of the lowest in r²SCAN. HSE06's and rev-vdW-DF2's formation energies haven't been checked against measurements. HSE06's value rests on elemental Cr, and a hybrid is poorly suited to a magnetic metal.", "r²SCAN+rVV10": {"program": "VASP, shifted towards our DFT code", "charge": 0, "energy_eV": 2.32}, "HSE06": {"program": "our DFT code", "charge": 0, "energy_eV": 1.68, "by_charge_with_fermi_level_at_valence_band_top_eV": {"+1": 0.92, "0": 1.68, "−1": 4.24}}, "rev-vdW-DF2": {"program": "VASP, shifted towards our DFT code", "charge": 0, "energy_eV": 2.73}, "agreement": {"on_the_sign": "they agree", "spread_eV": 1.05, "spread_as_percent_of_the_mean_size": 47}}, "explaining_quantities": {"about": "These are for the first supercell, and the charges that came out stable, except those whose energy is only an estimate. Each functional relaxes from the last one's structure, and stops once it's predicted to gain under 8 meV more (16 in r²SCAN, after its first step), so distances may be a few hundredths of an Å off its own minimum, or still the last one's. One k-point can split bonds that should be equal, by as much as 6% for a soft centre in a narrow gap, and so a splitting of that size doesn't show a real distortion. A guest's move off its site may be false too. Orbitals are Kohn–Sham ones at the supercell's one k-point, which misses the band edges, and count from that functional's own valence-band top with no correction for the cell's charge, so they aren't transition levels. The nearest atoms needn't all be bonded.", "host_band_edges_on_r²SCAN+rVV10's_structure_with_the_mean_potentials_aligned": {"r²SCAN+rVV10": {"valence_band_top_eV": 0.0, "conduction_band_bottom_eV": 2.42}, "HSE06": {"valence_band_top_eV": -0.35, "conduction_band_bottom_eV": 2.6}}, "host_static_permittivity_in_r²SCAN_principal_values": [7.8, 8.1, 8.1], "r²SCAN+rVV10": {"moments_and_shares": "within VASP's atomic spheres", "nearest_atoms_of_the_replaced_atom_Å": {"Se": [2.55, 2.55, 2.55, 2.55]}, "by_charge": {"+2": {"nearest_atoms_Å": {"Se": [2.37, 2.37, 2.38, 2.38]}, "guest_off_its_site_Å": 0.01, "largest_move_of_a_host_atom_Å": 0.19, "the_cell's_moment_μB": 2, "moment_on_the_guest_μB": 2.33, "highest_filled_orbital": {"eV": -0.27, "percent_on_the_guest": 2}, "lowest_empty_orbital": {"eV": 0.58, "percent_on_the_guest": 59}}, "+1": {"nearest_atoms_Å": {"Se": [2.45, 2.46, 2.46, 2.46]}, "guest_off_its_site_Å": 0.04, "largest_move_of_a_host_atom_Å": 0.15, "the_cell's_moment_μB": 3, "moment_on_the_guest_μB": 2.91, "highest_filled_orbital": {"eV": 0.3, "percent_on_the_guest": 55}, "lowest_empty_orbital": {"eV": 0.94, "percent_on_the_guest": 65}}, "0": {"nearest_atoms_Å": {"Se": [2.52, 2.53, 2.54, 2.54]}, "guest_off_its_site_Å": 0.02, "largest_move_of_a_host_atom_Å": 0.11, "the_cell's_moment_μB": 4, "moment_on_the_guest_μB": 3.36, "highest_filled_orbital": {"eV": 1.02, "percent_on_the_guest": 69}, "lowest_empty_orbital": {"eV": 1.65, "percent_on_the_guest": 76}}, "-1": {"nearest_atoms_Å": {"Se": [2.55, 2.56, 2.57, 2.58]}, "guest_off_its_site_Å": 0.06, "largest_move_of_a_host_atom_Å": 0.07, "the_cell's_moment_μB": 5, "moment_on_the_guest_μB": 3.74, "highest_filled_orbital": {"eV": 2.28, "percent_on_the_guest": 84}, "lowest_empty_orbital": {"eV": 3.45, "percent_on_the_guest": 1}}}}, "HSE06": {"moments_and_shares": "Hirshfeld's and Voronoi's, in our DFT code", "nearest_atoms_of_the_replaced_atom_Å": {"Se": [2.54, 2.54, 2.54, 2.54]}, "by_charge": {"+1": {"nearest_atoms_Å": {"Se": [2.43, 2.43, 2.43, 2.44]}, "guest_off_its_site_Å": 0.05, "largest_move_of_a_host_atom_Å": 0.18, "the_cell's_moment_μB": 3, "moment_on_the_guest_μB": 3.14, "highest_filled_orbital": {"eV": -0.1, "percent_on_the_guest": 22}, "lowest_empty_orbital": {"eV": 1.62, "percent_on_the_guest": 54}}, "0": {"no_atom_moved_in_this_functional": true, "nearest_atoms_Å": {"Se": [2.51, 2.53, 2.53, 2.53]}, "guest_off_its_site_Å": 0.02, "largest_move_of_a_host_atom_Å": 0.11, "the_cell's_moment_μB": 4, "moment_on_the_guest_μB": 3.71, "highest_filled_orbital": {"eV": 0.52, "percent_on_the_guest": 40}, "lowest_empty_orbital": {"eV": 2.73, "percent_on_the_guest": 68}}, "-1": {"no_atom_moved_in_this_functional": true, "nearest_atoms_Å": {"Se": [2.55, 2.56, 2.57, 2.57]}, "guest_off_its_site_Å": 0.06, "largest_move_of_a_host_atom_Å": 0.07, "the_cell's_moment_μB": 5, "moment_on_the_guest_μB": 4.34, "highest_filled_orbital": {"eV": 2.08, "percent_on_the_guest": 70}, "lowest_empty_orbital": {"eV": 4.04, "percent_on_the_guest": 1}}}}, "DD-RSH-CAM": {"moments_and_shares": "Hirshfeld's and Voronoi's, in our DFT code", "nearest_atoms_of_the_replaced_atom_Å": {"Se": [2.54, 2.54, 2.54, 2.54]}, "by_charge": {"+1": {"nearest_atoms_Å": {"Se": [2.45, 2.45, 2.45, 2.46]}, "guest_off_its_site_Å": 0.1, "largest_move_of_a_host_atom_Å": 0.17, "the_cell's_moment_μB": 3, "moment_on_the_guest_μB": 3.18, "highest_filled_orbital": {"eV": -0.29, "percent_on_the_guest": 1}, "lowest_empty_orbital": {"eV": 2.42, "percent_on_the_guest": 58}}, "0": {"nearest_atoms_Å": {"Se": [2.55, 2.56, 2.57, 2.57]}, "guest_off_its_site_Å": 0.02, "largest_move_of_a_host_atom_Å": 0.09, "the_cell's_moment_μB": 4, "moment_on_the_guest_μB": 3.78, "highest_filled_orbital": {"eV": 0.08, "percent_on_the_guest": 16}, "lowest_empty_orbital": {"eV": 4.26, "percent_on_the_guest": 65}}, "-1": {"nearest_atoms_Å": {"Se": [2.58, 2.59, 2.6, 2.6]}, "guest_off_its_site_Å": 0.04, "largest_move_of_a_host_atom_Å": 0.09, "the_cell's_moment_μB": 5, "moment_on_the_guest_μB": 4.48, "highest_filled_orbital": {"eV": 1.8, "percent_on_the_guest": 66}, "lowest_empty_orbital": {"eV": 4.86, "percent_on_the_guest": 1}}}}}, "structure": {"host": {"relaxed_in": "r²SCAN+rVV10", "relaxed_by": "our DFT code", "cell": {"a": 4.081, "c": 5.816}, "sites": [["Mg", "1a", 0, 0, 0], ["Zn", "1c", 0.5, 0.5, 0.5], ["Se", "2g", 0, 0.5, 0.2628]], "starting_structure": "an ordered model of a disordered alloy, made by putting other elements into a structure from the Materials Project or the Crystallography Open Database and relaxing it with the learned potential PET-OMat"}, "defect_in_r²SCAN+rVV10": {"supercell_vectors_Å": [[-4.081, -8.161, -5.816], [4.081, -8.161, 5.816], [-8.161, 4.081, 5.816]], "the_16_nearest_atoms_from_the_guest_by_charge_Å": {"+2": [["Se", 1.89, 0.01, -1.43], ["Se", -1.89, 0.0, -1.44], ["Se", 0.0, -1.91, 1.42], ["Se", -0.01, 1.9, 1.43], ["Mg", -4.07, 0.02, 0.06], ["Mg", 4.09, -0.02, 0.04], ["Mg", -0.01, -4.12, -0.06], ["Mg", 0.0, 4.12, -0.04], ["Zn", 2.13, 1.98, 2.91], ["Zn", 2.0, -2.12, -2.91], ["Zn", -2.13, -2.02, 2.91], ["Zn", 2.14, -2.0, 2.92], ["Zn", -1.99, 2.13, -2.94], ["Zn", -2.12, 2.0, 2.94], ["Zn", 2.02, 2.16, -2.91], ["Zn", -2.0, -2.14, -2.96]], "+1": [["Se", -1.88, -0.03, -1.57], ["Se", 0.05, -1.92, 1.53], ["Se", 1.93, -0.02, -1.52], ["Se", 0.05, 1.91, 1.55], ["Mg", -3.98, 0.0, 0.01], ["Mg", 0.05, 4.02, 0.0], ["Mg", 0.02, -4.04, -0.01], ["Mg", 4.05, -0.02, 0.02], ["Zn", -2.05, -2.02, 2.93], ["Zn", -1.97, 2.09, -2.96], ["Zn", -2.05, 2.01, 2.96], ["Zn", 2.05, 2.07, -2.93], ["Zn", -1.97, -2.13, -2.97], ["Zn", 2.04, -2.1, -2.95], ["Zn", 2.13, 2.0, 2.96], ["Zn", 2.13, -2.02, 2.96]], "0": [["Se", 0.11, -1.99, 1.54], ["Se", -0.04, 1.99, 1.56], ["Se", 2.01, -0.1, -1.55], ["Se", -1.98, 0.06, -1.58], ["Mg", -4.01, 0.0, -0.02], ["Mg", 0.02, -4.03, -0.03], ["Mg", 0.03, 4.04, 0.02], ["Zn", -1.98, -2.01, 2.89], ["Mg", 4.04, -0.02, 0.0], ["Zn", 2.03, 1.99, -2.89], ["Zn", -2.0, -2.01, -2.93], ["Zn", 2.04, 2.03, 2.92], ["Zn", -2.06, 2.05, 2.95], ["Zn", -2.04, 2.09, -2.96], ["Zn", 2.12, -2.04, 2.95], ["Zn", 2.06, -2.1, -2.96]], "-1": [["Se", -2.01, 0.03, -1.57], ["Se", 0.06, -2.01, 1.58], ["Se", 2.07, 0.03, -1.53], ["Se", 0.06, 2.05, 1.56], ["Mg", -3.98, 0.03, 0.0], ["Mg", 0.04, -3.98, 0.02], ["Mg", 0.06, 4.04, 0.02], ["Zn", -2.0, -1.99, -2.91], ["Zn", -1.96, -2.02, 2.93], ["Mg", 4.08, 0.03, 0.0], ["Zn", -1.95, 2.08, 2.92], ["Zn", -2.01, 2.05, -2.91], ["Zn", 2.11, -1.98, -2.89], ["Zn", 2.1, 2.04, -2.89], ["Zn", 2.07, -2.02, 2.94], ["Zn", 2.06, 2.09, 2.93]]}}}, "notes": {"on all the methods": ["Charges from +4 to −2 were calculated, in a supercell of 48 atoms whose images lie 10.8 Å apart. There, at one mean-value k-point, away from Γ, VASP relaxed 47 defect structures with PBEsol, and then, with r²SCAN+rVV10, the best at each charge that the defect held. A relaxation stops, often at its first step in the second functional, once it is predicted to gain under 4 meV more in the first or 8 meV in the second (16 after its first step), and that gain is counted. One that runs out of steps may have up to 50 meV left. The size correction (after Kumagai and Oba) uses a static permittivity of 7.8 to 8.1 by axis. Of the structures in PBEsol, 16 began from random distortions, at charges of +2, +1, 0 and −1. Where PBEsol left other forms near the best there, the lowest few were relaxed in r²SCAN+rVV10 too. That stage found no clearly lower state that is counted.", "Only the nearest neighbours are listed, so longer bonds may be left out.", "Every value leaves out spin–orbit coupling, which in r²SCAN+rVV10 narrows the host's gap by 0.12 eV (5%).", "The host was relaxed with its symmetry kept. On a coarser k-mesh that both codes took, VASP's gap with the supercell's PAW files differs from our DFT code's in HSE06 by −0.015 eV (−0.5%), and in DD-RSH-CAM by −0.023 eV (−0.6%).", "DD-RSH-CAM's share of exact exchange comes from the electronic permittivity in r²SCAN, and wasn't made self-consistent. Fitted to the screening in the random-phase approximation on r²SCAN's bands, its inverse range is 1.19 Å⁻¹.", "The search can still miss a lower structure. In 91 settled defects of a random sample, twelve further random starting structures at each charge that they held lowered the least energy at some Fermi level by over 0.1 eV in 11, in r²SCAN's first supercell. The median of those falls was 0.4 eV (17% of the gap), and the largest 1.9 eV. Counting unstable charges too, 27 of 424 states fell by over 0.1 eV. This record's values include no such further random structures.", "To scale any error here, 0.1 eV is 3.4% of this crystal's gap in HSE06. The tests and other runs of ours that the methods' notes cite mostly used earlier builds of the programs."], "on r²SCAN+rVV10": ["Aligned by the mean electrostatic potential, HSE06's valence-band top lies 0.35 eV below r²SCAN+rVV10's, and its conduction-band bottom 0.18 eV above r²SCAN+rVV10's, whose gap is 2.42 eV with the supercell's settings. Unless it is said below, a deep level stays put while those edges move, so its depth changes by that edge's shift.", "With r²SCAN+rVV10, VASP also relaxed the states that are stable or nearly so in a larger supercell, of 96 atoms whose images lie 14.2 Å apart, and corrected them likewise. That changed their energies by −0.03 eV at +2, +0.04 eV at +1, +0.02 eV at 0 and 0.00 eV at −1. The results include those changes, while the structures and the relaxation that follows a capture are the first cell's. Any other charge takes the change of the nearest one that was repeated. Counting from the valence-band top, the first cell alone gave (+2/+1) at 0.22 eV; (+1/0) at 1.10 eV; (0/−1) at 2.45 eV.", "At a charge of +2, with two unpaired electrons and 83% of the atoms' spin on one Cr, it has 4 Se at 2.37 Å, where Mg had 4 Se at 2.55 Å. At a charge of +1, with three unpaired electrons and 90% of the atoms' spin on one Cr, it has 4 Se at 2.46 Å, where Mg had 4 Se at 2.55 Å. At a charge of 0, with four unpaired electrons and 95% of the atoms' spin on one Cr, it has 4 Se at 2.53 Å, where Mg had 4 Se at 2.55 Å. At a charge of −1, with five unpaired electrons and 95% of the atoms' spin on one Cr, it has 4 Se at 2.55 to 2.58 Å, where Mg had 4 Se at 2.55 Å.", "These energies put the crystal 29 meV per atom above its competing phases of other formulas, which is within the functional's error, so it is taken as level with them, which narrows the chemical potentials' range or fixes them.", "At a charge of +1 the defect can capture an electron from the conduction-band bottom, which frees 1.86 eV. The atoms then move, by 3.0 amu^½ Å in mass-weighted distance, and give 0.35 eV to phonons, so the emission peaks at 1.51 eV. Of that relaxation, 0.12 eV is the correction for the cell's size, mostly for the ions' polarisation beyond it. The motion and its forces are only those within the cell. By the forces that set off that motion, the phonons' mean energy is 26 meV, and so the Huang–Rhys factor is 14. That makes the band 0.22 eV wide at half its height in the cold, and 0.33 eV at 300 K. The two states' parabolas cross 1.6 eV up, which is the classical barrier to capture without light. Any error in HSE06's gap passes into these energies. Stiff modes rule the phonons' mean energy, so the Huang–Rhys factor is a lower bound. This isn't the light of a transition within Cr's own d or f shells, which wasn't calculated. In our tests of an earlier version of this method in GaN, emission peaks were 0.15 to 0.9 eV too low, or 4 to 26% of its gap.", "Where Cr has a partly filled d or f shell, its levels are less sure, since r²SCAN misplaces such a shell. That near the valence-band top, and at so high a charge, (+2/+1) may not lie in the gap at all, given the error of the correction for the cell's size.", "No formation energy is given at a charge of +4, where the spin that lay lowest in PBEsol had some of its charge in a band, so that the one that was kept may be an excited state.", "With the Fermi level less than 0.26 eV above the valence-band top its energy is below zero, so it would form until it had pushed the Fermi level back.", "The level (+2/+1) lies inside r²SCAN's own valence band, and would leave the gap if it moved with that edge to HSE06's. HSE06 often makes so wide a gap too narrow, by a few tenths of an eV or, in the widest, by over 2 eV, so levels may lie further from one edge or both than is given, and one just inside the true gap may be missed. The edges' error also passes into the formation energies of charged states, and of those with a shallow or localised carrier.", "The chemical potentials rest on energies at 0 K in r²SCAN+rVV10, by our DFT code, of the elements, the host and any competing phases, each relaxed within its symmetry and searched for lower magnetic states in small cells. Those phases were picked from lists of known and predicted crystals by earlier calculations and learned potentials' estimates, so one may have been missed. Unmeasured cells that seem to be only the host with a little of the guest weren't counted."], "on HSE06": ["Our DFT code then relaxed the perfect cell and six of the defect's structures in HSE06, on the same lattice but without dispersion forces. The perfect cell's atoms moved by up to 0.01 Å, which gained 0.00 eV, and the defect's structures were given the same moves beforehand. The valence-band top and the gap of 2.94 eV are HSE06's by our DFT code for the crystal's own cell, whose atoms were relaxed likewise, but on a k-mesh and with its symmetry kept. That hardly changed the gap.", "At each structure's end our DFT code searched for a lower electronic state, with the net spin free. The atoms were held in that search, so it can miss a state that is lower only once they have moved. At a charge of +4 it found a state 0.07 eV lower, with a net moment of 0.0 μB, which isn't counted, since a carrier is in a band or a wide orbital there, which gains too much by exchange with itself in so small a cell.", "With r²SCAN+rVV10, VASP also relaxed the states that are stable or nearly so in a larger supercell, of 96 atoms whose images lie 14.2 Å apart, and corrected them likewise. That changed their energies by −0.03 eV at +2, +0.04 eV at +1, +0.02 eV at 0 and 0.00 eV at −1. HSE06 wasn't run in that cell, and its energies at those charges are given the same changes. Any other charge takes the change of the nearest one that was repeated.", "As the Fermi level rises through the gap, the defect's charge goes from +1 to 0, then −1. (+1/0) lies 0.76 eV above the valence-band top and 2.19 eV below the conduction-band bottom. (0/−1) lies 2.56 eV above the valence-band top and 0.38 eV below the conduction-band bottom.", "Counting from the valence-band top, the study from r²SCAN+rVV10's energies, in the same gap, has (+2/+1) at 0.29 eV; (+1/0) at 1.08 eV; (0/−1) at 2.42 eV.", "At a charge of +1, with three unpaired electrons and 93% of the atoms' spin on one Cr, it has 4 Se at 2.44 Å, where Mg had 4 Se at 2.55 Å. At a charge of 0, with four unpaired electrons and 93% of the atoms' spin on one Cr, it has 4 Se at 2.53 Å, where Mg had 4 Se at 2.55 Å. At a charge of −1, with five unpaired electrons and 87% of the atoms' spin on one Cr, it has 4 Se at 2.55 to 2.57 Å, where Mg had 4 Se at 2.55 Å.", "The defect's own relaxation in HSE06 gained 0.08 eV at +4, 0.00 eV at +2, 0.01 eV at +1, 0.00 eV at 0 and 0.00 eV at −1.", "At a charge of +1 the defect can capture an electron from the conduction-band bottom, which frees 2.19 eV. The atoms then move, by 3.1 amu^½ Å in mass-weighted distance, and give 0.44 eV to phonons, so the emission peaks at 1.75 eV. Of that relaxation, 0.12 eV is the correction for the cell's size, mostly for the ions' polarisation beyond it. The motion and its forces are only those within the cell. By the forces that set off that motion, the phonons' mean energy is 25 meV, and so the Huang–Rhys factor is 17. That makes the band 0.25 eV wide at half its height in the cold, and 0.37 eV at 300 K. The two states' parabolas cross 1.7 eV up, which is the classical barrier to capture without light. Any error in HSE06's gap passes into these energies. Stiff modes rule the phonons' mean energy, so the Huang–Rhys factor is a lower bound. This isn't the light of a transition within Cr's own d or f shells, which wasn't calculated. This hybrid's light, as it's calculated here, wasn't checked against measurement.", "Where Cr has a partly filled d or f shell, its levels are less sure, since its starting structures and spins come from semilocal functionals, and a hybrid too can misplace such a shell.", "HSE06 often makes so wide a gap too narrow, by a few tenths of an eV or, in the widest, by over 2 eV, so levels may lie further from one edge or both than is given, and one just inside the true gap may be missed."], "on DD-RSH-CAM": ["Our DFT code then relaxed the perfect cell and six of the defect's structures in DD-RSH-CAM, on the same lattice but without dispersion forces. The perfect cell's atoms moved by up to 0.02 Å, which gained 0.04 eV, and the defect's structures were given the same moves beforehand. The valence-band top and the gap of 3.75 eV are DD-RSH-CAM's by our DFT code for the crystal's own cell, whose atoms were relaxed likewise, but on a k-mesh and with its symmetry kept. That widened the gap by 0.01 eV. DD-RSH-CAM's share of exact exchange falls from 100% at short range to 19% at long range, which is the inverse of the crystal's electronic permittivity, and is half way between at 0.4 Å.", "At each structure's end our DFT code searched for a lower electronic state, with the net spin free. The atoms were held in that search, so it can miss a state that is lower only once they have moved. At a charge of +4 it found a state 1.05 eV lower, with a net moment of 0.0 μB, which isn't counted, since a carrier is in a band or a wide orbital there, which gains too much by exchange with itself in so small a cell.", "With r²SCAN+rVV10, VASP also relaxed the states that are stable or nearly so in a larger supercell, of 96 atoms whose images lie 14.2 Å apart, and corrected them likewise. That changed their energies by −0.03 eV at +2, +0.04 eV at +1, +0.02 eV at 0 and 0.00 eV at −1. DD-RSH-CAM wasn't run in that cell, and its energies at those charges are given the same changes. Any other charge takes the change of the nearest one that was repeated.", "As the Fermi level rises through the gap, the defect's charge goes from +1 to 0, then −1. (+1/0) lies 0.65 eV above the valence-band top and 3.10 eV below the conduction-band bottom. (0/−1) lies 3.34 eV above the valence-band top and 0.41 eV below the conduction-band bottom.", "Counting from the valence-band top, the study from r²SCAN+rVV10's energies, in HSE06's gap of 2.9 eV, has (+2/+1) at 0.29 eV; (+1/0) at 1.08 eV; (0/−1) at 2.42 eV. That puts (+2/+1) 2.65 eV, (+1/0) 1.86 eV and (0/−1) 0.52 eV below HSE06's conduction-band bottom.", "At a charge of +1, with three unpaired electrons and 93% of the atoms' spin on one Cr, it has 4 Se at 2.45 Å, where Mg had 4 Se at 2.54 Å. At a charge of 0, with four unpaired electrons and 94% of the atoms' spin on one Cr, it has 4 Se at 2.56 Å, where Mg had 4 Se at 2.54 Å. At a charge of −1, with five unpaired electrons and 90% of the atoms' spin on one Cr, it has 4 Se at 2.59 Å, where Mg had 4 Se at 2.54 Å.", "The defect's own relaxation in DD-RSH-CAM gained 0.13 eV at +4, 0.02 eV at +2, 0.03 eV at +1, 0.02 eV at 0 and 0.02 eV at −1.", "At a charge of +1 the defect can capture an electron from the conduction-band bottom, which frees 3.10 eV. The atoms then move, by 3.5 amu^½ Å in mass-weighted distance, and give 0.49 eV to phonons, so the emission peaks at 2.61 eV. Of that relaxation, 0.13 eV is the correction for the cell's size, mostly for the ions' polarisation beyond it. The motion and its forces are only those within the cell. By the forces that set off that motion, the phonons' mean energy is 26 meV, and so the Huang–Rhys factor is 19. That makes the band 0.27 eV wide at half its height in the cold, and 0.39 eV at 300 K. The two states' parabolas cross 3.5 eV up, which is the classical barrier to capture without light. Any error in DD-RSH-CAM's gap passes into these energies. Stiff modes rule the phonons' mean energy, so the Huang–Rhys factor is a lower bound. This isn't the light of a transition within Cr's own d or f shells, which wasn't calculated. This hybrid's light, as it's calculated here, wasn't checked against measurement.", "Where Cr has a partly filled d or f shell, its levels are less sure, since its starting structures and spins come from semilocal functionals, and a hybrid too can misplace such a shell."]}, "run_times": ["HSE06 single point, with a search for lower states, in our DFT code, 2 runs (48 atoms): 342 to 1,087 s each on 8 vCPUs (AMD EPYC, Intel Xeon).", "HSE06 relaxation, with a search for lower states, in our DFT code, 7 runs (48 atoms): 229 to 2,250 s each on 8 vCPUs (AMD EPYC, Intel Xeon).", "HSE06 band edges of the host in our DFT code, 2 runs (4 atoms): 8 s each on 16 vCPUs (AMD EPYC).", "HSE06 relaxation of the host's own cell in our DFT code (4 atoms): 27 s on 8 vCPUs (Intel Xeon).", "DD-RSH-CAM single point, with a search for lower states, in our DFT code, 2 runs (48 atoms): 357 to 999 s each on 8 vCPUs (AMD EPYC).", "DD-RSH-CAM relaxation, with a search for lower states, in our DFT code, 7 runs (48 atoms): 247 to 2,626 s each on 8 vCPUs (AMD EPYC).", "DD-RSH-CAM band edges of the host in our DFT code, 2 runs (4 atoms): 10 to 22 s each on 16 vCPUs (AMD EPYC, Intel Xeon).", "DD-RSH-CAM relaxation of the host's own cell in our DFT code (4 atoms): 16 s on 8 vCPUs (Intel Xeon).", "HSE06 single point of a reference in our DFT code, 2 runs (2 atoms): 15 to 29 s each on 8 vCPUs (AMD EPYC).", "r²SCAN+rVV10 single point, with a search for lower states, in our DFT code, 5 runs (48 atoms): 64 to 141 s each on 8 vCPUs (AMD EPYC, Intel Xeon).", "r²SCAN+rVV10 single point of a reference in our DFT code, 2 runs (2 atoms): 6 to 14 s each on 8 vCPUs (AMD EPYC, Intel Xeon)."]}